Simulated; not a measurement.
{"formula": "RbK2TcO4", "space_group": "I-42m", "property": "Bader charges", "method": {"name": "r²SCAN, with Bader's analysis of the density", "program": "our DFT code", "known_error": "In our tests on over 100 crystals, our DFT code's and VASP's mean charges of an element differed by 0.01 e in the median, and by about 0.3 e at most, in perchlorates, where our DFT code's match a calculation with all the electrons."}, "notes": ["A Bader charge is not an oxidation state: in a salt it's usually smaller, and in an alloy it also counts how the atoms share the space.", "Our own script averages the atoms' charges, and gives any maximum of the density on a bond between two like atoms of a non-metal or metalloid to those atoms."], "structure": {"cell": {"a": 6.339, "c": 7.641}, "sites": [["Rb", "2a", 0, 0, 0], ["K", "4d", 0, 0.5, 0.25], ["Tc", "2b", 0, 0, 0.5], ["O", "8i", 0.1903, 0.1903, 0.4208]], "relaxed_in": "r²SCAN", "starting_structure": "a calculated one from the Alexandria database"}, "values": {"mean_charges_e": {"Rb": 0.85, "K": 0.85, "Tc": 1.97, "O": -1.13}, "mean_basin_volumes_Å3": {"Rb": 26.3, "K": 19.8, "Tc": 16.4, "O": 17.8}}, "ground_state": {"method": "r²SCAN", "program": "our DFT code", "energy_above_hull_meV_per_atom": 10, "magnetic_order": "none"}, "notes_on_the_results": {"notes": ["The remaining notes are on the crystal's structure and ground state.", "At its size, the gap in r²SCAN is typically 20 to 40% too narrow, by our tests, and can be under half the real one."]}, "run_times": {"this_property": ["Our DFT code, r²SCAN single point with Bader charges (8 atoms, 7×7×7 k-mesh): 22 s on 4 vCPUs (Intel Xeon)."]}}